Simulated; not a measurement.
{"formula": "Hf2Rh3Al9", "space_group": "C2/c", "property": "relaxed structure and formation energy", "method": {"name": "r²SCAN", "program": "dft", "known_error": "On alloys and other crystals with few anions or none in our tests, it missed measured formation enthalpies by 0.05 eV per atom and volumes by 1.5% on average. Its competing phases and elements may have used any of our builds. Put on one zero, their energies agreed within 0.13 meV per atom in nine of ten, but about one magnetic run in fifty ended in another state."}, "notes": ["A learned potential took the relaxation's first steps, and DFT finished it. No distortion of lower symmetry was looked for, except any that an order of spins or orbitals brings, so the crystal may be unstable against one.", "The values with spin–orbit coupling rest on a further run, with no atom moved. All the others leave it out.", "The hull is built from a list of measured and predicted phases of these elements, in the same method. Most of those were relaxed by a learned potential and then loosely by DFT, which in a few left the potential's cell as it was.", "In our tests the cohesive energies of 22 transition metals missed by 0.4 eV per atom on average, and a compound carries its elements' errors in proportion.", "The states at the Fermi level are averaged over about 0.1 eV.", "A label such as Rh1 counts that element's sites, in the structure's order.", "The formation energy is relative to hcp Hf, fcc Rh and fcc Al.", "Our list of phases has no other structure of this formula, so none was compared."], "structure": {"cell": {"a": 12.854, "b": 7.398, "c": 10.084, "beta": 114.98}, "sites": [["Hf", "8f", 0.1697, 0.0837, 0.2498], ["Rh", "4c", 0.25, 0.25, 0], ["Rh", "8f", 0.0868, 0.2399, 0.5001], ["Al", "4e", 0, 0.3631, 0.25], ["Al", "8f", 0.0579, 0.0802, 0.9229], ["Al", "8f", 0.1038, 0.4146, 0.0596], ["Al", "8f", 0.1071, 0.3113, 0.7477], ["Al", "8f", 0.2257, 0.4153, 0.4248]], "relaxed_in": "r²SCAN", "before_relaxation": {"source": "a calculated one from the Alexandria database", "space_group": "C2/c", "cell": {"a": 12.928, "b": 7.439, "c": 10.156, "beta": 114.93}, "sites": [["Hf", "8f", 0.1695, 0.0836, 0.2498], ["Rh", "4c", 0.25, 0.25, 0], ["Rh", "8f", 0.0867, 0.2401, 0.5001], ["Al", "4e", 0, 0.3631, 0.25], ["Al", "8f", 0.0577, 0.0802, 0.9224], ["Al", "8f", 0.1046, 0.4144, 0.0614], ["Al", "8f", 0.1073, 0.3111, 0.7479], ["Al", "8f", 0.2256, 0.4151, 0.4242]]}}, "values": {"formation_energy_eV_per_atom": -0.802, "energy_above_hull_meV_per_atom": 0, "cohesive_energy_eV_per_atom": 5.19, "band_gap_eV": 0.0, "states_at_fermi_level_per_eV_per_atom": 0.11, "unenhanced_sommerfeld_coefficient_mJ_per_K2_per_mol_of_atoms": 0.26, "density_g_per_cm3": 6.94, "volume_Å3_per_atom": 15.52, "magnetic_order": "none", "formation_energy_with_spin_orbit_eV_per_atom": -0.799, "band_gap_with_spin_orbit_eV": 0.0, "states_at_fermi_level_with_spin_orbit_per_eV_per_atom": 0.11, "dimensions_of_bonding": 3, "is_polar": false, "nearest_neighbours_Å": {"Rh–Al": 2.46, "Hf–Al": 2.91}, "neighbours": {"Hf": "11 Al at 2.91 to 3.03 Å and 6 Rh at 3.31 to 3.40 Å", "Rh1 and Rh2": "8 Al at 2.46 to 2.61 Å and 4 Hf at 3.31 to 3.40 Å", "Al1 and Al4": "2 Rh at 2.46 to 2.47 Å, 6 Al at 2.70 to 2.79 Å and 2 Hf at 2.96 to 3.03 Å", "Al2": "3 Rh (1 at 2.47 and 2 at 2.58 Å), 6 Al at 2.70 to 3.16 Å and 3 Hf (1 at 2.95, 1 at 2.96 and 1 at 2.99 Å)", "Al3": "3 Rh (1 at 2.52 and 2 at 2.61 Å), 5 Al at 2.73 to 2.79 Å and 2 Hf at 3.00 Å", "Al5": "3 Rh (1 at 2.48 and 2 at 2.57 Å), 5 Al at 2.70 to 2.82 Å and 3 Hf (1 at 2.91, 1 at 2.93 and 1 at 2.97 Å)"}, "lowest_mixture_of_other_formulas": [{"formula": "Rh2Al5", "space_group": "P6_3/mmc", "share_of_atoms": 0.426, "formation_energy_eV_per_atom": -0.797, "structure_is_from": "the Materials Project"}, {"formula": "Hf6Rh7Al16", "space_group": "Fm-3m", "share_of_atoms": 0.384, "formation_energy_eV_per_atom": -0.862, "structure_is_from": "the Materials Project"}, {"formula": "HfAl2", "space_group": "P6_3/mmc", "share_of_atoms": 0.191, "formation_energy_eV_per_atom": -0.512, "structure_is_from": "the Materials Project"}], "energy_above_that_mixture_meV_per_atom": -35}, "notes_on_the_results": {"notes": ["The relaxed crystal is itself among the listed phases, one from Alexandria.", "No lower state came from starting with parallel spins.", "It has no gap, as the valence and conduction bands overlap, by at least 0.28 eV.", "With spin–orbit coupling it has no gap, as the valence and conduction bands overlap by at least 0.26 eV. Without it there is none, as they overlap by at least 0.28 eV. The two overlaps come from different k-points, so a change in them needn't all be the coupling's."]}, "run_times": {"relaxation_and_ground_state": ["The learned potential PET-MAD, first guess at the structure, which DFT may not use (28 atoms): 11 s on 4 vCPUs (Intel Xeon).", "r²SCAN single point, 5 runs (28 atoms): from 6 s (100 k-points, light settings) to 45 s (100 k-points, spin-polarised, light settings) on 16 vCPUs, summing to 1.9 min.", "r²SCAN relaxation (28 atoms, 100 k-points, 5 steps): 70 s on 16 vCPUs (Intel Xeon).", "r²SCAN single point with band energies, 3 runs (28 atoms, 108 k-points): from 10 s (bands at 22 k-points) to 22 s (bands at 168 k-points) on 16 vCPUs (AMD EPYC), summing to 43 s.", "r²SCAN single point with density of states (28 atoms, 48 k-points, 384-point k-mesh for the density of states): 19 s on 16 vCPUs (AMD EPYC).", "r²SCAN+SOC single point with density of states (28 atoms, 48 k-points, 384-point k-mesh for the density of states): 51 s on 16 vCPUs (AMD EPYC).", "r²SCAN+SOC single point with band energies (28 atoms, 48 k-points, bands at 13 k-points): 19 s on 16 vCPUs (AMD EPYC).", "Together these used 85 vCPU-minutes."]}}